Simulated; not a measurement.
{"formula": "Cr2Pd6Pt", "space_group": "Fmmm", "property": "magnetic ground state among collinear orders", "method": {"name": "r²SCAN", "program": "dft", "known_error": "On metals of V to Ni other than oxides and halides in our tests, it told rightly whether a magnet has a net moment or is an antiferromagnet in 82 of 96, made strong magnets' net moments 14% too large on average, and gave moments to 13 of 22 that have no magnetic order. Its competing phases and elements may have used any of our builds. Put on one zero, their energies agreed within 0.13 meV per atom in nine of ten, but about one magnetic run in fifty ended in another state."}, "notes": ["The moments are spins alone, and a site's is that within a sphere whose radius is about 0.4 of its atom's shortest bond.", "The values with spin–orbit coupling rest on a further run, with no atom moved and the spins started along c. All the others leave it out.", "r²SCAN puts the magnetic metals Cr, Fe and Co too low in energy beside many of their compounds, so one that has been made can seem unstable, most of all where that element is among its competing phases.", "Plain r²SCAN's moments in the antiferromagnetic metals that we tested were about right where the measured ones are large, but 1 to 2 μB too high where those are about 2 μB or less. Plain r²SCAN also gives moments, small or large, to many metals that have no magnetic order."], "caution": "Some of these results are doubtful; see the notes after them.", "values": {"magnetic_order": "antiferromagnetic", "kind_of_order_is_decided_in_this_method": true, "net_moment_μB_per_formula_unit": 0.0, "site_moments_μB": {"Cr": [3.16, -3.16]}, "with_spin_orbit": {"sizes_of_spin_moments_μB": {"Cr": 3.18}}, "without_it_on_the_same_k_points": {"sizes_of_spin_moments_μB": {"Cr": 3.18}}, "list_of_orders": [{"order": "the ground state's order (spins opposed in all of the Cr–Cr pairs at 2.94 Å, all at 3.75 Å and none at 6.02 Å)", "energy_meV_per_magnetic_atom": -105}, {"order": "spins opposed in all of the Cr–Cr pairs at 2.94 Å, all at 3.75 Å and all at 6.02 Å", "energy_meV_per_magnetic_atom": -97}, {"order": "spins opposed in all of the Cr–Cr pairs at 2.94 Å, none at 3.75 Å and all at 6.02 Å", "energy_meV_per_magnetic_atom": -96}, {"order": "spins opposed in half of the Cr–Cr pairs at 2.94 Å, all at 3.75 Å and half at 6.02 Å", "energy_meV_per_magnetic_atom": -89}, {"order": "parallel spins", "energy_meV_per_magnetic_atom": 0}]}, "structure": {"cell": {"a": 3.937, "b": 11.397, "c": 11.818}, "sites": [["Cr", "8i", 0, 0, 0.3366], ["Pd", "8h", 0, 0.3346, 0], ["Pd", "16m", 0, 0.1612, 0.1692], ["Pt", "4a", 0, 0, 0]], "relaxed_in": "r²SCAN", "starting_structure": "a calculated one from the Alexandria database"}, "ground_state": {"method": "r²SCAN", "program": "dft", "energy_above_hull_meV_per_atom": 18}, "notes_on_the_results": {"notes": ["By their coarse meshes of k-points, the list's energies can be several meV off.", "Spins are opposed in all of the Cr–Cr pairs at 2.84 Å and in all at 3.86 Å. The spins form alternating (001) layers, 2.0 to 3.9 Å apart.", "This is the lowest state found from ten collinear starts. The list's distances and energies, per Cr, are from rougher runs with fewer k-points, on the structure relaxed from parallel spins. With the two compared states relaxed and with the full k-points, this state lies 121 meV per Cr below parallel spins. The list leaves out further states, from −86 up."]}}